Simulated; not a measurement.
{"formula": "Ba2Sn3Sb6", "space_group": "Pnma", "property": "Mössbauer parameters", "of": {"nucleus": "119Sn"}, "method": {"name": "r²SCAN+rVV10", "program": "dft", "known_error": "In our tests its isomer shifts missed 27 measured ones by 0.12 mm/s on average, and its splittings were typically a quarter off, and too large for tin(II)."}, "notes": ["The parameters are for atoms at rest. Velocities are for the γ ray of 23.87 keV. The splitting has the sign of eQVzz, for the excited level's tabulated quadrupole moment Q of −132 mb (Stone, IAEA, INDC(NDS)-0833, 2021). A site's number counts its element's sites in the structure's order.", "The isomer shift is against CaSnO₃ or SnO₂, from the density at the nucleus by a straight line that is fitted to the measured shifts of 27 sites. How well it ranks similar crystals hasn't been tested.", "Spin–orbit coupling is left out, which can move the gradients at and beside Sn and Sb. In our tests it moved some heavy elements' by next to nothing, and Bi's in Bi₂Se₃ by over half."], "caution": "The crystal's structure or ground state is in some doubt; see the notes after the results.", "values": {"sites": {"Sn1": {"isomer_shift_mm_per_s": 2.71, "quadrupole_splitting_mm_per_s": 0.88, "Vzz_1e21_V_per_m2": -10.1, "asymmetry": 0.52, "Vzz_axis": "at 56° to its shortest bond (to Sb)"}, "Sn2": {"isomer_shift_mm_per_s": 2.06, "quadrupole_splitting_mm_per_s": 0.22, "Vzz_1e21_V_per_m2": -2.5, "asymmetry": 0.59, "Vzz_axis": "towards a neighbouring Sb"}, "Sn3": {"isomer_shift_mm_per_s": 2.65, "quadrupole_splitting_mm_per_s": 1.0, "Vzz_1e21_V_per_m2": -11.8, "asymmetry": 0.33, "Vzz_axis": "along a"}}, "mean_isomer_shift_mm_per_s": 2.47}, "structure": {"cell": {"a": 13.459, "b": 4.434, "c": 24.806}, "sites": [["Ba", "4c", 0.0492, 0.25, 0.0794], ["Ba", "4c", 0.1305, 0.25, 0.3907], ["Sn", "4c", 0.0423, 0.25, 0.2504], ["Sn", "4c", 0.196, 0.25, 0.733], ["Sn", "4c", 0.3203, 0.25, 0.0973], ["Sb", "4c", 0.0662, 0.25, 0.6439], ["Sb", "4c", 0.1605, 0.25, 0.9214], ["Sb", "4c", 0.3032, 0.25, 0.4966], ["Sb", "4c", 0.348, 0.25, 0.3012], ["Sb", "4c", 0.3851, 0.25, 0.6849], ["Sb", "4c", 0.4301, 0.25, 0.9969]], "relaxed_in": "r²SCAN+rVV10", "starting_structure": "a measured one from the Crystallography Open Database"}, "ground_state": {"method": "r²SCAN+rVV10", "program": "dft", "energy_above_hull_meV_per_atom": 0, "magnetic_order": "none"}, "notes_on_the_results": {"notes": ["By Löwdin's projections, Sn1's valence shell holds 1.65 s and 2.32 p electrons, of which the p orbital along the axis of Vzz holds 0.90 electrons, and the two across it 0.71 each on average; Sn2's valence shell holds 1.43 s and 2.42 p electrons, of which the p orbital along the axis of Vzz holds 0.82 electrons, and the two across it 0.80 each on average; Sn3's valence shell holds 1.64 s and 2.36 p electrons, of which the p orbital along the axis of Vzz holds 0.92 electrons, and the two across it 0.72 each on average. These counts move charge from anions to cations, so they compare only between sites with like neighbours, and to about 0.03 electron. In our tests such counts followed large changes of a gradient, but not always those of about 10%. In a few test crystals an s electron was worth about +3.6 mm/s of shift, and a p electron −0.4.", "The remaining notes are on the crystal's structure and ground state.", "The ground state's band edges weren't searched for again with spin–orbit coupling, so its gap with that may be too wide.", "In r²SCAN+rVV10, a gap as narrow as this crystal's is often half the real one, or less."]}, "run_times": {"this_property": ["r²SCAN+rVV10 single point with electric field gradients (44 atoms, 24 k-points): 67 s on 16 vCPUs (AMD EPYC).", "r²SCAN+rVV10 single point (44 atoms, 24 k-points): 1.7 min on 16 vCPUs (AMD EPYC).", "Together these used 45 vCPU-minutes."]}}